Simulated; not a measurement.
{"formula": "NiTa4Te4", "space_group": "Pbam", "property": "magnetic moments under pressure", "method": {"name": "r²SCAN+rVV10, from cells of slightly less and more volume with the shape and atoms relaxed, at 0 K", "program": "dft", "known_error": "In our tests of r²SCAN on three strongly magnetic metals, the net moment's fall with pressure was within 12% of the measured one in two of them, but three times too small in YFe₂, and in 29 crystals whose d ln m/d ln V was 1 or more, another meta-GGA found no magnetic order in half, and typically differed by a factor of two in the rest."}, "notes": ["The values leave out spin–orbit coupling."], "caution": "The crystal's structure or ground state is in some doubt; see the notes after the results.", "values": {"log_moment_slope_with_log_volume": null, "hydrostatic_bulk_modulus_GPa": null}, "structure": {"cell": {"a": 10.655, "b": 18.368, "c": 4.728}, "sites": [["Ni", "4e", 0, 0, 0.2501], ["Ta", "4g", 0.0621, 0.1204, 0], ["Ta", "4g", 0.2096, 0.9657, 0], ["Ta", "4h", 0.1046, 0.8902, 0.5], ["Ta", "4h", 0.1911, 0.061, 0.5], ["Te", "4g", 0.1703, 0.605, 0], ["Te", "4g", 0.1777, 0.8122, 0], ["Te", "4h", 0.1021, 0.2078, 0.5], ["Te", "4h", 0.1416, 0.4387, 0.5]], "relaxed_in": "r²SCAN+rVV10", "starting_structure": "a calculated one from the Materials Project"}, "ground_state": {"method": "r²SCAN+rVV10", "program": "dft", "energy_above_hull_meV_per_atom": 0, "magnetic_order": "ferromagnetic", "kind_of_order_is_decided_in_this_method": false}, "notes_on_the_results": {"notes": ["Under pressure the cell's shape doesn't follow smoothly, so the numbers that follow may be far off, and don't count as results. With 2% less and more volume (steps of 0.02 in ln V), and the shape and atoms relaxed, in the same magnetic order, the pressure changes by +0.48 and −0.39 GPa, which is a bulk modulus of 21.7 GPa. Each 1% of volume changes a by 0.45%, b by 0.52% and c by 0.03%. The moments are lost when squeezed, so no slope is given. From the squeezed cell to the stretched one, the integral of the spin density's size is 0.000, 0.071 and 0.101 μB per atom.", "The remaining notes are on the crystal's structure and ground state.", "The magnetic order is undecided, since the lowest states are too close to rank with confidence. DFT often gives a metal weak moments that the real one lacks, so this one's may not be real."]}, "run_times": {"this_property": ["r²SCAN+rVV10 relaxation in a fixed cell, 10 runs (36 atoms, 96 k-points, spin-polarised): from 3.2 min to 13 min (both of those: 4 steps) on 16 vCPUs, summing to 59 min."]}}